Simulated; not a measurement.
{"reaction": "[TiO(OH)₄]²⁻ + C₃H₄O₄ ⇌ [TiO(C₃H₂O₄)(OH)₂]²⁻ + 2 H₂O", "what": "Exchange of hydroxide, oxide or water for C₃H₄O₄, to give Ti(IV) with 1 × malonate, at a net charge of −2", "ligand": {"name": "malonate", "as_a_neutral_molecule": "C₃H₄O₄", "SMILES_without_its_movable_protons,_and_with_its_donors_numbered": "[O-:1]C(=[O:2])CC([O-:3])=[O:4]"}, "about": "An equilibrium in water at 25 °C and infinite dilution, of the sort that decides what wet etches, cleans and polishes dissolve and keep in solution. A complex here has one central atom, and is given in its lowest form found, with whatever number of bound waters that has. Ions and ligands are crossed to fill series, so many of these species would really precipitate, polymerise or react further, or form too slowly to be seen, and none of that is considered.", "series": ["Exchange of hydroxide, oxide or water for C₃H₄O₄, to give M(IV) with 1 × malonate, at a net charge of −2", "Exchange of hydroxide, oxide or water for L, with a charge of 0, to give Ti(IV) with 1 × L, at a net charge of −2", "Exchange of hydroxide, oxide or water for C₃H₄O₄, to give Ti(IV) with n × malonate, at a net charge of −2", "Exchange of hydroxide, oxide or water for C₃H₄O₄, to give Ti(IV) with 1 × malonate, at a net charge of q"], "method": {"solvent": "There are two models of the water, both inside a continuum. The fuller one gives each solute 12 explicit outer waters, beyond any that are bound to its centre. The other has no outer waters. The continuum has no hydrogen bonds, and hydrates small or highly charged ions too weakly, so without outer waters a reaction that neutralises charge is often too favourable by many powers of ten.", "structures": "The learned potential OrbMol-v2, with a cheap continuum and corrections from DFT, searched the number of bound waters, the donors, the protons' places, the shape and the conformation. The lowest forms were then relaxed in B3LYP-D4 by PySCF, in C-PCM water with SMD's radii, with def2-SVP on H to F, def2-TZVP on heavier atoms (less the main groups' f functions), and diffuse functions on N, chalcogens and halogens. They were ranked by their free energy in ωB97M-V, the main method, less 8 kJ/mol for each bound water, which is our estimate of its gain from outer waters. The lowest was given outer waters, as were any close second and any likely form with one or two more bound waters, which may last only among outer ones. The lowest of those was then taken, by that method and the potential's vibrations, or by DFT's own where those were in doubt. It's used in every method. The model with no outer waters uses the form from which that cluster was begun, which needn't be its own lowest. Except under its clusters, a species is described below as it is with no outer waters.", "outer_waters": "The learned potential searched about 250 arrangements of the outer waters on that form, and B3LYP-D4 relaxed the whole of the likeliest cluster in which the solute keeps its protons and ligands. Its vibrations are from one-sided differences of DFT's forces, less the potential's estimate of their anharmonic error. A solute X has the chemical potential of X(H₂O)₁₂, less that of (H₂O)₁₂ at a twelfth of the liquid's concentration. One minimum so stands for the liquid's many arrangements. Bound waters may come off as it relaxes, which leaves more than 12 outer ones, and those further ones are subtracted at water's own chemical potential. The solute's conformation isn't searched again among the waters, so it may keep an inner hydrogen bond that they would really open. A free ligand, or an ion with only water's ligands, usually has the mean of two or three independent searches. Any CCSD(T) value with outer waters is ωB97M-V's, plus what CCSD(T) changes in the reaction without them, in which each proton is for this counted as H₃O⁺ less H₂O. There is none if a species has another form among the waters.", "free_energies": "All methods share the terms for nuclear motion: a rigid rotor with B3LYP-D4's unscaled harmonic vibrations, from differences of its forces, with Grimme's free-rotor entropy for modes under about 100 cm⁻¹. Small imaginary wavenumbers, which waters' nearly free turns often give, count as real. The terms include the spin's multiplicity and the symmetry number, which for a complex and its clusters is that of its donors on the nearest ideal polyhedron, halved if it's chiral and its ligand isn't. A linear complex has the whole molecule's, if that is larger. Other forms, conformers and orbital degeneracy aren't counted. Solutes are at 1 mol/L, and water is the pure liquid.", "stand_ins": "So it searched again, with a closed-shell element standing in for the centre, for the forms and outer waters of [TiO(OH)₄]²⁻, and for the forms and outer waters of [TiO(C₃H₂O₄)(OH)₂]²⁻. DFT relaxed both results with the real element, and the second was taken if it was clearly lower or a new form.", "open_forms": "Where one of the free ligand's lowest forms was closed by a hydrogen bond from an acidic OH, its open conformers were searched too, and the lowest was also given outer waters, unless it lay far higher.", "energies": "Final energies are single points by PySCF, in the def2-TZVPD basis with density fitting, in SMD's continuum of water at 25 °C, with SMD18's radii for Br and I and at least 2 Å for each metal. Elements past Kr have def2's scalar-relativistic core potentials, and there is no other relativity, no spin–orbit coupling and no counterpoise correction. The second continuum is C-PCM, with 1.2 times the van der Waals radii (1.32 Å for H, and at least 2.4 Å for metals) and no surface tensions. The values in a vacuum are on the same structures. There most ions with two or more negative charges don't bind their last electrons, which only the basis holds in. CCSD(T) is a composite estimate of its basis limit in a vacuum, with ωB97M-V's solvation energy added: Hartree–Fock in quadruple zeta, MP2's correlation extrapolated from triple and quadruple zeta (both by PySCF), and Psi4's DLPNO-CCSD(T) less its local MP2 in triple zeta, with its normal cut-offs, but for a tight one on pairs and looser ones on triples. The bases are jun-cc-pV(n+d)Z for H, B to F and Al to Cl, cc-pwCVnZ for the d block, and aug-cc-pwCVnZ less its highest diffuse shell for the heavier p block, with core potentials from Cu on. The d block's outer cores and the heavier p block's d shells are correlated, and other cores are frozen. On 14 small reactions of ours, the local approximation was 0.014 eV (0.6% of their mean size) from canonical CCSD(T) on average, and at most 0.04 eV (3%), and bound every complex a little too weakly. The local approximation can err more for a metal's oxo ions than for other species. On seven such reactions it was within 0.04 eV of canonical CCSD(T) for four, and off by 1.0, 2.2 and 2.3 powers of ten for the rest, the last being for HMnO₄'s pKa with no outer waters, which it puts at −2.0 against the canonical −4.3 (about 50% off).", "water": "With outer waters, a water molecule's chemical potential is the step from (H₂O)₁₂ to (H₂O)₁₃, by the means of about 16 searches of each. Without them, it's that of one molecule in the continuum, at 55.34 mol/L.", "properties": "Charges, spins and Wiberg's bond orders are of ωB97M-V's orbitals in SMD, in intrinsic atomic orbitals that are built on the free atoms' Hartree–Fock orbitals. The frontier levels are that calculation's too, where the lowest empty one is often a diffuse state, and the dipole is about the centre of mass.", "tests": "Of 464 species that were searched again with twice the starts, 13 came out over 14 kJ/mol lower with outer waters, which is 2.5 powers of ten in a constant, and 13 as much higher. The largest fall was 25 kJ/mol. Of 925 searches of outer waters on ions that had several, 1 ended over 25 kJ/mol above their middle one, or the lower of two. Such a stray is left out, but wouldn't be noticed in a complex with a ligand, which nearly always has only one. In 189 reactions with no outer waters, ωB97M-V/def2-QZVPPD was 2.9 kJ/mol from the main method on average (4.2% of their free energies' mean size). In 189 reactions with no outer waters, ωB97M-V by Psi4 was 0.9 kJ/mol from the main method on average (1.3% of their free energies' mean size).", "runs": "The runs below include those on rival forms, whose warnings needn't apply to the forms that are used."}, "results": [{"model": "with 12 outer waters", "equation": "[TiO(OH)₄]²⁻ + C₃H₄O₄ ⇌ [TiO(C₃H₂O₄)(OH)₂]²⁻ + 2 H₂O", "known_error": "We found too few measured constants of this sort to check it. As a rough guide, this is the check of our binding constants. Against 553 binding constants that were measured, or follow from measured constants, ωB97M-V's values with 12 outer waters were 2.5 powers of ten off on average (50% of their mean size), with a mean error of +1.8.", "scatter": "Independent searches of one solute's outer waters scatter by about 6 kJ/mol, which here is a standard deviation of about 1.4 in the value.", "log₁₀ K of exchange": {"ωB97M-V": 14.8, "PBE0-D3(BJ)": 15.4, "r²SCAN-D4": 13.7, "CCSD(T)": 15.4}, "agreement": "The 4 methods agree in sign, and span 1.7, or 11% of ωB97M-V's value. They share the structures and the model of the water, whose errors aren't in that spread."}, {"model": "with no outer waters", "equation": "[TiO(OH)₄]²⁻ + C₃H₄O₄ ⇌ [TiO(C₃H₂O₄)(OH)₂]²⁻ + 2 H₂O", "known_error": "We found too few measured constants of this sort to check it. As a rough guide, this is the check of our binding constants. Against 553 binding constants that were measured, or follow from measured constants, ωB97M-V's values with no outer waters were 9.3 powers of ten off on average (185% of their mean size), with a mean error of +9.3.", "log₁₀ K of exchange": {"ωB97M-V": 20.5, "PBE0-D3(BJ)": 21.7, "r²SCAN-D4": 21.1, "LC-ωPBE-D3(BJ)": 21.9, "CCSD(T)": 21.1}, "agreement": "The 5 methods agree in sign, and span 1.4, or 7% of ωB97M-V's value. They share the structures and the model of the water, whose errors aren't in that spread.", "in_another_continuum": {"ωB97M-V in C-PCM": 23.6}}], "free_energy's_parts_kJ_per_mol": {"ωB97M-V energy in a vacuum": -248.3, "ωB97M-V SMD solvation": 140.9, "B3LYP-D4 nuclear motion, with spin and symmetry": -9.7, "total with no outer waters": -117.1, "ωB97M-V change to the model with outer waters": 32.8, "total with 12 outer waters": -84.3}, "species": [{"species": "[TiO(OH)₄]²⁻", "spin": "singlet", "coordination_number": 5, "shape": "distorted square pyramidal", "bonds_to_the_centre": [{"donor": "O", "B3LYP-D4_lengths_Å": [1.699], "ωB97M-V_bond_orders": [1.61]}, {"donor": "OH", "B3LYP-D4_lengths_Å": [1.986, 1.986, 1.986, 1.987], "ωB97M-V_bond_orders": [0.59, 0.59, 0.59, 0.59]}], "ωB97M-V_charges_e": {"Ti": 1.4, "OH, on average": -0.62, "O": -0.92}, "most_positive_proton": {"on": "O", "ωB97M-V_charge_e": 0.368, "B3LYP-D4_bond_length_Å": 0.968}, "ωB97M-V_levels_eV": {"highest filled": -9.568, "lowest empty": 0.931}, "ωB97M-V_dipole_D": 0.62, "ωB97M-V_SMD_solvation_energy_kJ_per_mol": -952.8, "CCSD_T1_diagnostic": 0.0246, "B3LYP-D4_zero_point_energy_kJ_per_mol": 137.0, "symmetry_number": 4, "searched": {"relaxations by the learned potential": 528, "constitutions ranked by DFT": 25, "forms that DFT began to relax": 16}, "other_forms": [{"form": "[Ti(OH)₆]²⁻", "spin": "singlet", "shape": "octahedral", "donors": {"OH": 6}, "free_energy_above_it_with_no_outer_waters_kJ_per_mol": {"ωB97M-V": 21.9, "PBE0-D3(BJ)": 25.0, "r²SCAN-D4": 15.3, "LC-ωPBE-D3(BJ)": 30.5}}, {"form": "[TiO₂(OH)₂]²⁻", "spin": "singlet", "shape": "tetrahedral", "donors": {"OH": 2, "O": 2}, "free_energy_above_it_with_no_outer_waters_kJ_per_mol": {"ωB97M-V": 20.9, "PBE0-D3(BJ)": 13.7, "r²SCAN-D4": 19.2, "LC-ωPBE-D3(BJ)": 15.7}}], "forms_compared_with_outer_waters": {"about": "Each is from its own search, and as DFT left it. Their free energies are by ωB97M-V and the learned potential's vibrations, and are unsure by about 10 kJ/mol. ", "forms": [{"form": "[TiO(OH)₄]²⁻", "spin": "singlet", "shape": "square pyramidal", "donors": {"OH": 4, "O": 1}, "free_energy_kJ_per_mol": 0}, {"form": "[Ti(OH)₆]²⁻", "spin": "singlet", "shape": "octahedral", "donors": {"OH": 6}, "free_energy_kJ_per_mol": 19}]}, "its_clusters_with_outer_waters": [{"hydrogen_bonds_given_to_the_outer_waters": 1, "hydrogen_bonds_taken_from_them": 8, "ωB97M-V_charge_on_them_e": -0.67, "B3LYP-D4_bonds_to_the_centre_Å": {"O": [1.688], "OH": [1.976, 1.983, 1.992, 2.008]}, "ωB97M-V_chemical_potential_less_that_with_no_outer_waters_kJ_per_mol": -42.1}, {"hydrogen_bonds_given_to_the_outer_waters": 4, "hydrogen_bonds_taken_from_them": 10, "ωB97M-V_charge_on_them_e": -0.76, "B3LYP-D4_bonds_to_the_centre_Å": {"O": [1.701], "OH": [1.979, 1.98, 1.982, 1.982]}, "ωB97M-V_chemical_potential_less_that_with_no_outer_waters_kJ_per_mol": -54.4}]}, {"species": "C₃H₄O₄", "spin": "singlet", "the_ligands'_movable_protons_are_on": {"carboxyl O": 2}, "most_positive_proton": {"on": "O", "ωB97M-V_charge_e": 0.434, "B3LYP-D4_bond_length_Å": 0.977}, "ωB97M-V_most_negative_donor's_charge_e": -0.59, "ωB97M-V_levels_eV": {"highest filled": -10.992, "lowest empty": 0.852}, "ωB97M-V_dipole_D": 4.01, "ωB97M-V_SMD_solvation_energy_kJ_per_mol": -56.5, "CCSD_T1_diagnostic": 0.0157, "B3LYP-D4_zero_point_energy_kJ_per_mol": 200.4, "symmetry_number": 1, "searched": {"relaxations by the learned potential": 352, "constitutions ranked by DFT": 2, "forms that DFT began to relax": 8}, "other_forms": [{"form": "C₃H₄O₄", "spin": "singlet", "the_ligands'_movable_protons_are_on": {"carboxyl O": 2}, "conformation": "closed by a hydrogen bond from an acidic OH to another of its oxygens", "free_energy_above_it_with_no_outer_waters_kJ_per_mol": {"ωB97M-V": -3.6, "PBE0-D3(BJ)": -7.9, "r²SCAN-D4": -8.0, "LC-ωPBE-D3(BJ)": -5.3}}], "forms_compared_with_outer_waters": {"about": "Each is from its own search, and as DFT left it. Their free energies are by ωB97M-V and the learned potential's vibrations, and are unsure by about 10 kJ/mol. ", "forms": [{"form": "C₃H₄O₄", "spin": "singlet", "the_ligands'_movable_protons_are_on": {"carboxyl O": 2}, "free_energy_kJ_per_mol": 0}, {"form": "C₃H₄O₄", "spin": "singlet", "the_ligands'_movable_protons_are_on": {"carboxyl O": 2}, "conformation": "closed by a hydrogen bond from an acidic OH to another of its oxygens", "free_energy_kJ_per_mol": 7}]}, "its_clusters_with_outer_waters": [{"hydrogen_bonds_given_to_the_outer_waters": 2, "hydrogen_bonds_taken_from_them": 4, "ωB97M-V_charge_on_them_e": 0.11, "ωB97M-V_chemical_potential_less_that_with_no_outer_waters_kJ_per_mol": 4.6}, {"hydrogen_bonds_given_to_the_outer_waters": 2, "hydrogen_bonds_taken_from_them": 5, "ωB97M-V_charge_on_them_e": 0.05, "ωB97M-V_chemical_potential_less_that_with_no_outer_waters_kJ_per_mol": -3.6}, {"hydrogen_bonds_given_to_the_outer_waters": 2, "hydrogen_bonds_taken_from_them": 3, "ωB97M-V_charge_on_them_e": 0.13, "ωB97M-V_chemical_potential_less_that_with_no_outer_waters_kJ_per_mol": 4.9}]}, {"species": "[TiO(C₃H₂O₄)(OH)₂]²⁻", "spin": "singlet", "coordination_number": 5, "shape": "distorted square pyramidal", "opposite_each_other": ["OH and carboxyl O of C₃H₂O₄"], "bonds_to_the_centre": [{"donor": "carboxyl O of C₃H₂O₄", "B3LYP-D4_lengths_Å": [2.058, 2.091], "ωB97M-V_bond_orders": [0.41, 0.38]}, {"donor": "O", "B3LYP-D4_lengths_Å": [1.673], "ωB97M-V_bond_orders": [1.76]}, {"donor": "OH", "B3LYP-D4_lengths_Å": [1.914, 1.933], "ωB97M-V_bond_orders": [0.75, 0.68]}], "ωB97M-V_charges_e": {"Ti": 1.38, "C₃H₂O₄": -1.48, "OH, on average": -0.54, "O": -0.82}, "most_positive_proton": {"on": "O", "ωB97M-V_charge_e": 0.381, "B3LYP-D4_bond_length_Å": 0.969}, "ωB97M-V_levels_eV": {"highest filled": -9.783, "lowest empty": 0.873}, "ωB97M-V_dipole_D": 2.8, "ωB97M-V_SMD_solvation_energy_kJ_per_mol": -806.8, "CCSD_T1_diagnostic": 0.0231, "B3LYP-D4_zero_point_energy_kJ_per_mol": 215.7, "symmetry_number": 1, "searched": {"relaxations by the learned potential": 440, "constitutions ranked by DFT": 59, "forms that DFT began to relax": 18}, "other_forms": [{"form": "[TiO(C₃H₂O₄)(OH)₂(H₂O)]²⁻", "spin": "singlet", "shape": "octahedral", "donors": {"carboxyl O of C₃H₂O₄": 2, "OH": 2, "O": 1, "H₂O": 1}, "free_energy_above_it_with_no_outer_waters_kJ_per_mol": {"ωB97M-V": 17.0, "PBE0-D3(BJ)": 22.1, "r²SCAN-D4": 14.4, "LC-ωPBE-D3(BJ)": 22.7}}, {"form": "[Ti(C₃H₂O₄)(OH)₄]²⁻", "spin": "singlet", "shape": "trigonal bipyramidal", "donors": {"carboxyl O of C₃H₂O₄": 1, "OH": 4}, "free_energy_above_it_with_no_outer_waters_kJ_per_mol": {"ωB97M-V": 23.0, "PBE0-D3(BJ)": 20.0, "r²SCAN-D4": 14.0, "LC-ωPBE-D3(BJ)": 29.6}}], "B3LYP-D4_harmonic_wavenumbers_cm⁻¹": "34 65 84 99 112 194 204 225 233 247 275 292 302 343 407 450 517 554 570 600 613 649 712 812 908 963 974 975 1160 1287 1338 1393 1423 1608 1632 3043 3159 3795 3812", "B3LYP-D4_atoms_Å": "Ti 0.000 0.000 0.000; O -0.173 0.605 1.994; C -1.114 1.214 2.621; O -1.096 1.410 3.848; C -2.309 1.687 1.802; C -1.941 2.343 0.478; O -1.078 1.734 -0.261; O -2.482 3.408 0.142; H -2.941 2.355 2.398; H -2.895 0.783 1.555; O 1.745 -0.610 0.563; O 0.553 0.162 -1.825; O -1.078 -1.279 -0.028; H 1.824 -0.835 1.501; H 1.132 0.909 -2.043", "forms_compared_with_outer_waters": {"about": "Each is from its own search, and as DFT left it. Their free energies are by ωB97M-V and the learned potential's vibrations, and are unsure by about 10 kJ/mol. ", "forms": [{"form": "[TiO(C₃H₂O₄)(OH)₂]²⁻", "spin": "singlet", "shape": "square pyramidal", "donors": {"carboxyl O of C₃H₂O₄": 2, "OH": 2, "O": 1}, "free_energy_kJ_per_mol": 0}, {"form": "[TiO(C₃H₂O₄)(OH)₂(H₂O)]²⁻", "spin": "singlet", "shape": "octahedral", "donors": {"carboxyl O of C₃H₂O₄": 2, "OH": 2, "O": 1, "H₂O": 1}, "free_energy_kJ_per_mol": 26}]}, "its_clusters_with_outer_waters": [{"hydrogen_bonds_given_to_the_outer_waters": 2, "hydrogen_bonds_taken_from_them": 9, "ωB97M-V_charge_on_them_e": -0.57, "B3LYP-D4_bonds_to_the_centre_Å": {"carboxyl O of C₃H₂O₄": [2.026, 2.03], "O": [1.696], "OH": [1.917, 1.931]}, "ωB97M-V_chemical_potential_less_that_with_no_outer_waters_kJ_per_mol": -31.6}], "the_first_cluster's_B3LYP-D4_atoms_Å": "Ti 0.000 0.000 0.000; O -0.741 -0.387 1.845; C -1.915 -0.460 2.357; O -2.105 -0.858 3.521; C -3.106 -0.085 1.492; C -2.868 1.008 0.466; O -1.755 1.006 -0.173; O -3.760 1.847 0.246; H -3.969 0.159 2.122; H -3.361 -0.995 0.917; O 1.733 -0.195 0.794; O 0.667 1.353 -1.206; O -0.286 -1.433 -0.861; H 1.864 -1.014 1.333; H 1.630 1.289 -1.372; O -0.171 3.883 -0.598; H -1.108 3.904 -0.898; H 0.153 2.983 -0.851; O 0.261 -1.917 4.494; H 0.014 -2.691 5.022; H -0.597 -1.541 4.174; O 1.884 -2.529 2.299; H 1.319 -3.045 1.678; H 1.302 -2.339 3.071; O -0.496 1.242 -3.635; H -0.074 1.352 -2.740; H -0.036 1.871 -4.210; O 0.221 -3.758 0.430; H 0.680 -4.347 -0.187; H 0.029 -2.936 -0.092; O 2.092 1.843 2.521; H 2.834 2.370 2.189; H 2.002 1.090 1.875; O -2.859 3.852 -1.398; H -3.347 4.650 -1.147; H -3.222 3.135 -0.818; O 3.468 0.591 -1.179; H 3.374 -0.072 -1.902; H 2.975 0.203 -0.416; O 3.107 -1.263 -3.241; H 3.477 -0.948 -4.079; H 2.127 -1.310 -3.394; O 0.396 -1.411 -3.517; H 0.092 -0.499 -3.728; H 0.152 -1.505 -2.564; O -2.830 -1.957 -1.772; H -1.923 -1.754 -1.441; H -2.766 -1.837 -2.731; O -0.322 3.241 2.137; H -0.295 3.498 1.187; H 0.524 2.763 2.282"}], "run_times": ["a search by a learned potential (OrbMol-v2, with a cheap continuum), with single points by B3LYP-D4 in C-PCM water in PySCF, 3 runs (3 to 13 atoms): 18 to 197 s each on 8 vCPUs (AMD EPYC).", "relaxation of the likeliest forms by B3LYP-D4 in C-PCM water, in PySCF, 6 runs (13 to 24 atoms): 86 to 688 s each on 8 vCPUs (AMD EPYC).", "a search by a learned potential (OrbMol-v2, with a cheap continuum), with single points and forces by B3LYP-D4 in C-PCM water in PySCF, 2 runs (11 to 16 atoms): 156 to 226 s each on 8 vCPUs (AMD EPYC).", "a search by a learned potential (OrbMol-v2, with a cheap continuum and a closed-shell stand-in for the centre), with single points by B3LYP-D4 in C-PCM water in PySCF (13 atoms): 100 s on 8 vCPUs (Intel Xeon).", "a search by a learned potential (OrbMol-v2, with a cheap continuum and a closed-shell stand-in for the centre), with single points and forces by B3LYP-D4 in C-PCM water in PySCF (16 atoms): 218 s on 8 vCPUs (AMD EPYC).", "relaxation of the likeliest forms by B3LYP-D4 in C-PCM water, in PySCF, 3 runs (3 to 11 atoms): 17 to 144 s each on 4 vCPUs (AMD EPYC).", "vibrations by B3LYP-D4 in C-PCM water, in PySCF, 5 runs (3 to 11 atoms): 5 to 209 s each on 4 vCPUs (AMD EPYC).", "def2-TZVPD single points in PySCF, in four functionals in SMD water, and in ωB97M-V also in C-PCM and a vacuum, 16 runs (3 to 18 atoms): 11 to 1,119 s each on 4 vCPUs (AMD EPYC, Intel Xeon).", "vibrations by B3LYP-D4 in C-PCM water, in PySCF, 4 runs (13 to 18 atoms): 153 to 376 s each on 16 vCPUs (AMD EPYC).", "a search for forms with more bound waters by a learned potential (OrbMol-v2, with a cheap continuum), with single points by B3LYP-D4 in C-PCM water in PySCF, 2 runs (16 to 21 atoms): 36 to 70 s each on 8 vCPUs (AMD EPYC).", "a search of outer waters by a learned potential (OrbMol-v2, with a cheap continuum), 12 runs (46 to 54 atoms): 768 to 1,184 s each on 32 vCPUs (AMD EPYC).", "relaxation with outer waters by B3LYP-D4 in C-PCM water, in PySCF, 18 runs (46 to 54 atoms): 398 to 2,262 s each on 16 vCPUs (AMD EPYC, Intel Xeon).", "a search of outer waters by a learned potential (OrbMol-v2, with a cheap continuum), with a closed-shell stand-in for the centre, 6 runs (46 to 54 atoms): 797 to 1,263 s each on 32 vCPUs (AMD EPYC, Intel Xeon).", "def2-TZVPD single points in PySCF, in three functionals in SMD water, 10 runs (46 to 49 atoms): 655 to 1,094 s each on 16 vCPUs (AMD EPYC, Intel Xeon).", "vibrations with outer waters by B3LYP-D4 in C-PCM water, in PySCF, 9 runs (46 to 51 atoms): 971 to 3,050 s each on 32 vCPUs (AMD EPYC, Intel Xeon).", "a search by a learned potential (OrbMol-v2, with a cheap continuum), with single points and forces by B3LYP-D4 in C-PCM water in PySCF (24 atoms): 530 s on 16 vCPUs (AMD EPYC).", "a search by a learned potential (OrbMol-v2, with a cheap continuum and a closed-shell stand-in for the centre), with single points and forces by B3LYP-D4 in C-PCM water in PySCF (24 atoms): 757 s on 16 vCPUs (AMD EPYC).", "def2-TZVPD single points in PySCF, in three functionals in SMD water, 2 runs (51 to 54 atoms): 805 to 825 s each on 32 vCPUs (AMD EPYC)."]}